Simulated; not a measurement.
{"formula": "Na2AcPaSe4", "space_group": "P2/m", "property": "orbital make-up of the electronic states", "method": {"name": "r²SCAN+rVV10, with Löwdin's projections of the states", "program": "our DFT code", "known_error": "In our tests on 61 crystals, our DFT code and VASP agreed within 0.05 eV on a centre and 1 point on a share nine times in ten, but another choice of orbitals often changes a share by 10 to 60% of itself, and typically moves a centre by 0.1 eV, or by 0.3 for an early metal's d and 0.7 for a metal's p."}, "notes": ["Our DFT code projects the states on free atoms' orbitals, made orthogonal by Löwdin's method, and our own script averages over energy, so counts and shares are approximate.", "A shell's centre is the mean energy of the middle 80% of its filled states, over all its element's atoms, and its marks are the means around their 10% and 90% points. Its count includes its share of the bonds, so a formally empty shell has one too.", "Energies are from the Fermi level, and states are counted down to −12 eV, or −17 for Ac 6d, Pa 6d and Se 4p. A shell may have gaps between its marks, so its centre is a mean and needn't be a level. Weight in a distant band can pull a mark far out, and the centre too.", "In reality the 5f states of Pa are much changed by spin–orbit coupling and by correlation, which are left out, so their figures are only a rough guide.", "Densities of states are of both spins, and are converged to about 5%, except beside narrow peaks and in dips. Those at the Fermi level are averaged over about 0.1 eV, so beside a steep edge they take in its tail.", "The rest of the states lies in shells that aren't named, such as most elements' outer s, or in no orbital, as between the atoms. Most metals' empty p shells aren't projected on, so their neighbours' counts and shares take in part of that weight.", "The d shells of Ac and Pa are wide enough to take in part of the neighbours' states, so their weight in the filled states and at the Fermi level can be too high.", "The f shell of Ac is empty in the free atom, so its count is mixed in from other states, and its weight in the filled states and at the Fermi level depends much on the projection.", "These states are calculated without spin–orbit coupling, which would split Se 4p.", "The remaining notes are on the crystal's structure and ground state.", "Few compounds of Pa have been made, so a missing competing phase is likelier than usual.", "A partly filled 5f shell has several states in r²SCAN, and a calculation can end in one that is up to 0.1 eV per atom above the lowest, with another gap and another ranking of the magnetic orders.", "r²SCAN puts the filled 5f levels of protactinium too high and the empty ones too low, which can close a gap.", "r²SCAN+rVV10 can give a metal moments that are too large, or that the real one lacks, and can choose the wrong order."], "caution": "The crystal's structure or ground state is in some doubt; see the notes after the results.", "values": {"filled_shells": {"Ac 6d": {"electrons_per_atom": 1.9, "centre_eV": null, "lower_mark_eV": null, "upper_mark_eV": -2.1}, "Ac 5f": {"electrons_per_atom": 0.4, "centre_eV": -3.55, "lower_mark_eV": -4.8, "upper_mark_eV": -2.4}, "Pa 6d": {"electrons_per_atom": 2.3, "centre_eV": null, "lower_mark_eV": null, "upper_mark_eV": -1.4}, "Pa 5f": {"electrons_per_atom": 1.9, "centre_eV": -0.8, "lower_mark_eV": -3.5, "upper_mark_eV": -0.1}, "Se 4p": {"electrons_per_atom": 4.7, "centre_eV": -3.82, "lower_mark_eV": -4.9, "upper_mark_eV": -3.0}}, "states_at_the_fermi_level_per_eV_per_atom": 0.28, "mean_states_per_eV_per_atom_in_ranges_from_the_fermi_level": {"−1.5 to 0 eV": 0.17, "−0.3 to 0 eV": 0.6, "0 to 0.3 eV": 0.2, "0 to 1.5 eV": 0.83}, "shares_at_the_fermi_level_percent": {"Pa 5f": 50, "Pa 6d": 28, "Ac 6d": 10, "Se 4p": 6, "Ac 5f": 1, "the rest": 5}, "states_at_the_fermi_level_per_eV_per_atom_of_its_element": {"Ac 6d": 0.23, "Ac 5f": 0.032, "Pa 6d": 0.62, "Pa 5f": 1.12, "Se 4p": 0.032}}, "structure": {"cell": {"a": 7.372, "b": 4.295, "c": 7.519, "beta": 109.79}, "sites": [["Na", "1a", 0, 0, 0], ["Na", "1f", 0, 0.5, 0.5], ["Ac", "1e", 0.5, 0.5, 0], ["Pa", "1g", 0.5, 0, 0.5], ["Se", "2m", 0.2499, 0, 0.7346], ["Se", "2n", 0.2579, 0.5, 0.2652]], "relaxed_in": "r²SCAN+rVV10", "starting_structure": "a calculated one from the Alexandria database"}, "ground_state": {"method": "r²SCAN+rVV10", "program": "our DFT code", "energy_above_hull_meV_per_atom": 55, "magnetic_order": "antiferromagnetic", "kind_of_order_is_decided_in_this_method": false}, "notes_on_the_results": {"notes": ["Part of Ac 6d lies far down, among the s bands, which pull its lower mark down to −13.8 eV, and can pull its centre too, which comes out at −5.09 eV, so neither is given as a value.", "Part of Pa 6d lies far down, among the s bands, which pull its lower mark down to −13.3 eV, and can pull its centre too, which comes out at −4.94 eV, so neither is given as a value.", "Within 1.5 eV of the Fermi level the density of states, per eV and atom and averaged over about 0.1 eV, is highest (2.16) at the upper end of that range. Unaveraged, it is under 0.002, as in a gap or a very light band, from about −2.68 to −0.48 eV.", "The remaining notes are on the crystal's structure and ground state.", "The ground state's moments on protactinium are the spins alone, without the orbital moments that spin–orbit coupling brings. The real moments on protactinium, and their order, may be quite different, or they may vanish.", "The magnetic order is undecided, since the lowest states are too close to rank with confidence.", "Spin–orbit coupling takes the ground state's density of states at the Fermi level from 0.28 to 0.42 per eV per atom."]}, "run_times": {"this_property": ["Our DFT code, r²SCAN+rVV10 single point with density of states (16 atoms, 120 k-points, 675-point k-mesh for the density of states, spin-polarised): 6.1 min on 16 vCPUs (Intel Xeon)."]}}